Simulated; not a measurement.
{"formula": "Cr3GeN", "space_group": "P-42_1m", "property": "vacancy", "of": {"defect": "Cr vacancy", "site": ["Cr", "4e", 0.2135, 0.7135, 0.4344], "charge": 0}, "method": {"name": "r²SCAN supercell, relaxed in a fixed cell", "program": "dft", "known_error": "In 25 pure metals the vacancy's energy was 0.3 eV from the measured one on average and up to 1.1 eV off; no alloy or metallic compound was checked, and of magnetic compounds only two oxides, whose O vacancies were 0.3 and 0.9 eV too high."}, "notes": ["It is in an antiferromagnetic supercell of 80 atoms that repeats every 11.2 Å.", "An element's sites are numbered in the order in which the structure lists them.", "The remaining notes are on the crystal's structure and ground state.", "A real form can lie above another if it is made at high pressure or temperature. DFT can also misrank two forms, as r²SCAN puts rutile above anatase, and hcp Co above bcc.", "r²SCAN can give a metal moments that are too large, or that the real one lacks, and can choose the wrong order.", "r²SCAN's large moments on Cr made several metals' volumes over 5% too large in our tests.", "r²SCAN puts the magnetic metals Cr, Fe and Co too low in energy beside many of their compounds, so this crystal's energy above the hull may be too high."], "caution": "Some of these results are doubtful; see the notes after them.", "values": {"formation_energy_with_its_atom_put_in_its_element_eV": 0.63, "the_same_with_no_atom_moved_eV": 0.92, "element_as": "antiferromagnetic bcc Cr (space group Im-3m)", "change_of_net_moment_muB": 3.3}, "structure": {"cell": {"a": 5.583, "c": 4.032}, "sites": [["Cr", "2a", 0, 0, 0], ["Cr", "4e", 0.2135, 0.7135, 0.4344], ["Ge", "2c", 0, 0.5, 0.9504], ["N", "2b", 0, 0, 0.5]], "relaxed_in": "r²SCAN", "starting_structure": "a measured one from the Crystallography Open Database"}, "ground_state": {"method": "r²SCAN", "program": "dft", "energy_above_hull_meV_per_atom": 33, "magnetic_order": "antiferromagnetic"}, "notes_on_the_results": {"notes": ["Of the sites that DFT relaxed, the cheapest is Cr2.", "Relaxing moves the nearest atoms: 2 N by 0.04 Å outwards.", "A learned potential (PET-OMat) gave DFT its first guesses, and found no other low minimum by pushing the atoms around this vacancy. Also relaxed: Cr1, 0.05 eV higher (its largest move is Cr's 0.10 Å).", "The crystal lies above a mixture that has elemental Cr, so Cr's chemical potential in it may be above the element's, which would raise the energy by as much.", "The remaining notes are on the crystal's structure and ground state.", "Its volume ends 8% larger than in the measured structure from which it began, which is beyond the usual error.", "Another structure of this formula, one built by analogy with a form of V₃GeN, in space group Cmcm, lies 17 meV per atom below the crystal."]}, "run_times": {"this_property": ["The learned potential PET-OMat, relaxations of a supercell with a vacancy (79 atoms, 2 defect positions): 55 s on 16 vCPUs (AMD EPYC).", "r²SCAN relaxation in a fixed cell, 3 runs (16 k-points, spin-polarised): from 1.8 min to 2.6 min (both of those: 79 atoms, 6 steps) on 16 vCPUs (AMD EPYC), summing to 6.8 min.", "r²SCAN single point, 5 runs (spin-polarised): from 35 s (20 atoms, 576 k-points) to 9.0 min (79 atoms, 144 k-points) on 16 vCPUs (AMD EPYC), summing to 16 min.", "r²SCAN single point (20 atoms, 64 k-points, spin-polarised): 21 s on 4 vCPUs (AMD EPYC).", "Together these used 6.2 vCPU-hours.", "Its runs, timed or not, include those on the perfect crystal, but not any shared ones behind its element's energy."]}}